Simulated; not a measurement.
{"property": "core-level binding energies and their shifts (XPS)", "surface": "bare β-Si₃N₄(0001)", "species": "NH3 (ammonia), adsorbed whole. Its N is bonded to 1 Si of the surface. It donates 2 hydrogen bonds.", "structure_from": "r²SCAN+rVV10 in our DFT code relaxed it, after a search with a learned potential. It's the lowest structure found in which the adsorbate stays whole, and its reactions, which may lead lower, weren't searched for. In that functional it lies at -2.92 eV from the clean slab and the free adsorbate.", "series": ["Core levels after adsorption of the hydrides of C, N, O and F on bare β-Si₃N₄(0001), changing the element", "Core levels after adsorption of the hydrides of group 15 on bare β-Si₃N₄(0001), changing the element", "Core levels after adsorption of NHx on bare β-Si₃N₄(0001), changing the number of H", "Core levels after adsorption of NH3 on β-Si₃N₄(0001), changing how the surface is ended"], "slab": "The slab was cut from the bulk crystal, with five atomic planes. Its lowest layers are held at the bulk's places, and their cut bonds are capped with H. Its top was annealed with the learned potential PET-MAD-S 1.6, and r²SCAN+rVV10 then chose among several forms. Here its cell has 45 Si, 61 N and 21 H in all, on 1.50 nm², which makes 0.67 of the added species per nm². This is the cleaved face, whose threefold Si and twofold N atoms have states in the gap. The crystal's own narrow channels run straight through the slab, to its held back. The clean face is metastable, as a rearranged form of a slab of 123 atoms lies about 1.5 eV lower in r²SCAN+rVV10.", "definition": "A binding energy is the energy that takes one electron out of that atom's core shell, with the other electrons relaxed and the nuclei held, as in the main line of an X-ray photoelectron spectrum (XPS). It counts from the clean face's vacuum level, with the substrate's own lines held where they are on the clean face, as spectra are aligned in practice. A measured spectrum counts from the sample's Fermi level, and so lies several eV lower, so it's the distances between the lines here, the substrate's included, that compare with one. A shift is this line less the other, so that a positive one is a higher binding energy. Its initial-state part is the change in the depth of the shell's Kohn–Sham level without a hole, and its final-state part is the rest, which is negative where the hole is better screened. Satellites, multiplets and vibrations are left out.", "method": "Plane-wave PAW DFT in VASP 6.6.1, in r²SCAN, HSE06 and PBEsol, all on that one structure, with a cutoff of 450 eV, real-space projectors, Gaussian smearing of 0.05 eV, the Γ point, and the Coulomb kernel cut off across the vacuum. The PAW files are Si_GW, N_GW and H. Each energy is the difference of two self-consistent total energies, with and without the hole (ΔSCF). The hole is spherical and has no spin, and the rest of the core is frozen. The runs have no spin. The electron leaves the slab. Our own classical correction turns the thin slab, with a hole in every cell, into a thick solid with one hole. It treats the hole as a charge in a layered dielectric (after Komsa and Pasquarello, Phys. Rev. Lett. 110, 095505, 2013), whose permittivity is the slab's own answer to a field in r²SCAN. With a hole the bands' fillings are held, with few or no empty bands, so VASP's warnings of too few bands and of their order are expected. The energy is minimised until a step gains under 3 meV, or for at most 16 steps (twice, if those still gain over 30), in PBEsol from the ground state's orbitals, and then in each other functional from the last one's. That aims at the state which grows out of the ground state, though where the hole pulls an empty level down, electrons can drift into it. Charges are Bader's, from critic2, and count the hole's own. They're only a rough guide to a shift, since a hole makes its atom's basin swell, and the border between two atoms of one element moves easily. So a species' gain of Bader electrons overstates what the hole draws from the slab, most of all where its atom is bonded to the surface. A bond here is a distance within about 0.4 Å of the sum of two covalent radii.", "scale": "The calculation gives only differences, so each functional is made to match one measured line of each element, which no shift depends on: N 1s at 405.52 eV in NH3 gas (as given by Jana and Herbert, 2023); Si 2p3/2 at 107.1 eV in SiH4 gas (our estimate from the 107.3 eV that Ozaki et al., 2016 give for Si 2p, which we take for the doublet's centre).", "known_errors": "Our lab check was on OH, water and small molecules on oxides, half of them on TiO₂. r²SCAN missed 14 measured shifts between two lines of one element in one sample by 0.30 eV on average, or 11% of their mean size (HSE06 by 0.31 eV and PBEsol by 0.29 eV), and by 1.1 at most, and had the right sign in 14 of the 14 of 0.2 eV or more. It missed 4 distances between lines of unlike elements by 0.34 eV on average, or 0.16% (HSE06 by 0.26 eV and PBEsol by 0.53 eV), and by 0.5 at most. That met our own marks. It had no case like this one, with such a species on this sort of substrate, so these values' errors may be larger. On the molecules by which we chose the PAW files, r²SCAN's shifts differed on average from those of all-electron PySCF, whose whole core relaxes, by 0.04 eV for N (1%; 8 molecules; 0.02 eV in the final-state part alone) and 0.18 eV for Si (7%; 6 molecules; 0.11 eV in the final-state part alone). In tests on a few insulators and semiconductors, a line moved by 0.03 eV on average and 0.16 at most with the holes twice as far apart, at the same coverage (21 holes, in PBEsol); by 0.03 eV on average and 0.10 at most with a thicker slab (9 holes, in PBEsol); by 0.01 eV on average and 0.08 at most with a finer k-mesh (15 holes, in PBEsol); by 0.03 eV on average and 0.13 at most with a cutoff of 600 eV and exact projectors (9 holes, in r²SCAN). Between our thin slabs of one compound, the distance of the substrate's own lines from each other varies by up to about 0.4 eV (0.7 in SrTiO₃). No shift of a surface species from a free molecule was checked against measurements, and such a one also has the error of the face's vacuum level. The lines are for this coverage, and include the field of the species in the other cells. In three PBEsol tests outside metals, a quarter of the coverage moved a line by 0.14 to 0.37 eV, or 14 to 27% of the species' change to the vacuum level. A line also depends on its structure: bonds 0.02 Å shorter moved one molecule's Hf 4f by 0.22 eV.", "substrate": {"about": "Its own lines are of a hole on one atom near the clean slab's middle, which is only 3 Å under its outermost atoms, moved by their initial-state shifts to the mean of that element's atoms there.", "binding_energy_eV": {"Si 2p3/2": {"r²SCAN": 106.81, "HSE06": 106.81, "PBEsol": 106.73}, "N 1s": {"r²SCAN": 402.64, "HSE06": 402.66, "PBEsol": 402.81}}, "standard_deviation_of_those_atoms'_levels_in_r²SCAN_eV": {"Si": 0.15, "N": 0.25}, "electronic_permittivity_in_the_slab's_middle_in_r²SCAN": 4.3, "change_of_the_vacuum_level_from_the_clean_face's_in_r²SCAN_eV": -0.64}, "lines": [{"line": "N 1s", "atom": "N1", "which_is": "N in NH3, bonded to 3 H, and to Si of the surface", "atoms_like_it_with_itself": 1, "bond_lengths_ang": {"H": [1.01, 1.04, 1.06], "surface Si": [1.84]}, "hydrogen_bonds": ["donated to N, 2.08 Å from the H", "donated to N, 1.73 Å from the H"], "height_over_the_clean_face's_outermost_heavy_atom_ang": 1.1, "binding_energy_eV": {"r²SCAN": 406.34, "HSE06": 406.37, "PBEsol": 406.28}, "shifts": [{"from": "the substrate's own line", "eV": {"r²SCAN": 3.7, "HSE06": 3.71, "PBEsol": 3.47}, "initial-state_part_in_r²SCAN_eV": 2.56, "final-state_part_in_r²SCAN_eV": 1.14}, {"from": "free NH3's N bonded to 3 H", "eV": {"r²SCAN": 0.82, "HSE06": 0.85, "PBEsol": 0.76}, "initial-state_part_in_r²SCAN_eV": 3.1, "final-state_part_in_r²SCAN_eV": -2.28}], "in_r²SCAN": {"bader_charge_without_and_with_the_hole_e": [-1.55, -1.44], "species'_gain_of_bader_electrons_with_the_hole": 0.28, "correction_for_the_hole's_images_already_included_eV": 1.98}}, {"line": "Si 2p3/2", "atom": "Si2", "which_is": "surface Si bonded to 3 N, and to N of the species", "atoms_like_it_with_itself": 1, "bond_lengths_ang": {"N": [1.62, 1.74, 1.8], "species N": [1.84]}, "height_over_the_clean_face's_outermost_heavy_atom_ang": -0.3, "binding_energy_eV": {"r²SCAN": 106.93, "HSE06": 106.96, "PBEsol": 106.86}, "shifts": [{"from": "the substrate's own line", "eV": {"r²SCAN": 0.12, "HSE06": 0.15, "PBEsol": 0.13}, "initial-state_part_in_r²SCAN_eV": -0.02, "final-state_part_in_r²SCAN_eV": 0.14}], "in_r²SCAN": {"bader_charge_without_and_with_the_hole_e": [3.05, 2.98], "correction_for_the_hole's_images_already_included_eV": 1.83}}], "agreement_of_the_functionals": {"shifts_whose_sign_they_agree_on": 3, "shifts_whose_sign_they_disagree_on": 0, "their_mean_span": "0.12 eV, or 8% of the shifts' mean size"}, "clean_face's_top_atoms'_binding_energies_in_r²SCAN_eV": ["N bonded to 3 Si, 0.0 Å deep: 404.16", "Si bonded to 3 N, 0.5 Å deep: 107.24", "N bonded to 2 Si, 0.2 Å deep: 401.74", "Si bonded to 4 N, 1.6 Å deep: 106.64", "N bonded to 3 Si, 1.7 Å deep: 402.12", "N bonded to 3 Si, 1.7 Å deep: 402.98"], "structure": {"about": "In Å, with z along the outward normal. The atoms with lines are numbered, and the rest of the species and the slab's nearest atoms follow.", "cell_ang": [[13.158, 0.0, 0.0], [-6.579, 11.395, 0.0], [0.0, 0.0, 20.0]], "atoms": ["N1 0.00 0.00 0.00", "Si2 1.19 0.25 -1.38", "H -0.29 -0.99 -0.06", "H -0.86 0.57 -0.21", "H 0.38 0.22 0.91", "N 2.09 1.60 -1.32", "N -2.03 1.16 -1.35", "N 0.19 0.10 -2.79", "N 2.17 -1.24 -1.12", "N -0.27 -2.65 -1.31", "Si -1.54 0.33 -2.76", "Si 1.32 -2.67 -1.58", "Si 2.62 2.34 -2.70", "Si 1.12 0.17 -4.25", "Si 3.82 -1.27 -1.59", "Si -2.79 2.55 -1.59", "Si -1.21 -2.64 -2.72", "N 2.12 1.57 -4.25", "N -2.24 -1.25 -2.75", "N 2.15 -1.25 -4.24", "N 4.28 -0.21 -2.82"]}, "run_times": ["the ground state of a slab in VASP, in PBEsol and then r²SCAN and then HSE06, with its answer to a field (127 atoms): 680 s on 16 vCPUs (Intel Xeon).", "a core hole of a slab in VASP, in PBEsol and then r²SCAN and then HSE06, 2 runs (127 atoms): 494 to 555 s each on 16 vCPUs (AMD EPYC, Intel Xeon)."]}